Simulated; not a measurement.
{"formula": "Zr10GeSb6", "space_group": "P-31m", "property": "electric field gradients and quadrupole couplings", "method": {"name": "r²SCAN", "program": "dft", "known_error": "In our tests on 74 crystals, 83 quadrupole couplings of various elements lay typically 10% from the measured ones, and within 25% four times in five, though small ones can be far off."}, "notes": ["The gradients are for atoms at rest. Vzz is the tensor's principal value of largest size. A coupling is the size of eQVzz/h, for the isotope's tabulated quadrupole moment Q (Stone, IAEA, INDC(NDS)-0833, 2021). A site's number counts its element's sites in the structure's order.", "Spin–orbit coupling is left out, which can move the gradients at and beside Sb. In our tests it moved some heavy elements' by next to nothing, and Bi's in Bi₂Se₃ by over half."], "caution": "Some of these results are doubtful; see the notes after them.", "structure": {"cell": {"a": 8.558, "c": 5.848}, "sites": [["Zr", "2c", "1/3", "2/3", 0], ["Zr", "2d", "1/3", "2/3", 0.5], ["Zr", "6k", 0.2574, 0, 0.2629], ["Ge", "1a", 0, 0, 0], ["Sb", "6k", 0.3894, 0, 0.7507]], "relaxed_in": "r²SCAN", "starting_structure": "a guess, made by putting other elements into another crystal's structure, and relaxing or resizing it with learned potentials"}, "values": {"sites": {"Zr1": {"Vzz_1e21_V_per_m2": -3.28, "asymmetry": 0.0, "isotope": "91Zr", "quadrupole_coupling_size_MHz": 13.9, "highest_NQR_line_MHz": 4.18}, "Zr2": {"Vzz_1e21_V_per_m2": -1.8, "asymmetry": 0.0, "isotope": "91Zr", "quadrupole_coupling_size_MHz": 7.67, "highest_NQR_line_MHz": 2.3}, "Zr3": {"Vzz_1e21_V_per_m2": 3.48, "asymmetry": 0.74, "isotope": "91Zr", "quadrupole_coupling_size_MHz": 14.8, "highest_NQR_line_MHz": 4.09}, "Ge": {"Vzz_1e21_V_per_m2": -2.83, "asymmetry": 0.0, "isotope": "73Ge", "quadrupole_coupling_size_MHz": 13.4, "highest_NQR_line_MHz": 2.24}, "Sb": {"Vzz_1e21_V_per_m2": 8.35, "asymmetry": 0.8, "Vzz_axis": "towards a neighbouring Zr", "isotope": "121Sb", "quadrupole_coupling_size_MHz": 110, "highest_NQR_line_MHz": 30.0}}}, "ground_state": {"method": "r²SCAN", "program": "dft", "energy_above_hull_meV_per_atom": 0, "magnetic_order": "none"}, "notes_on_the_results": {"notes": ["By Löwdin's projections, Sb's p orbital along the axis of Vzz holds 1.19 electrons, and the two across it 1.24 each on average. These counts move charge from anions to cations, so they compare only between sites with like neighbours, and to about 0.03 electron. In our tests an imbalance of under 0.2 electron followed the gradient poorly.", "At Zr1, Zr2, Zr3 and Ge, a coarser mesh of k-points may change the gradient by up to a quarter, or by 0.04 × 10²¹ V/m² where it is small.", "Where the asymmetry is near 1, Vzz's sign and axis say little."]}, "run_times": {"this_property": ["r²SCAN single point with electric field gradients, 2 runs (17 atoms): 12 s (324 k-points) and 17 s (588 k-points) on 16 vCPUs (AMD EPYC).", "r²SCAN single point (17 atoms, 324 k-points): 19 s on 16 vCPUs (AMD EPYC).", "Together these used 13 vCPU-minutes."]}}